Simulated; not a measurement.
{"formula": "Ba2La2ZnW2O12", "space_group": "R-3", "property": "band gap", "method": {"name": "HSE06, without phonons or spin–orbit coupling, but for the values that name the coupling", "program": "dft", "known_error": "In our tests on 35 oxides of early transition metals to which it gave over 4 eV, HSE06's gap was always wider than the measured one, mostly an edge of absorption, by 1.0 eV on average."}, "notes": ["The change that spin–orbit coupling makes to the gap is from HSE06 made self-consistent with it.", "Coordinates of k are in the reciprocal axes of the conventional cell."], "structure": {"cell": {"a": 5.697, "c": 27.468}, "sites": [["Ba", "6c", 0, 0, 0.1337], ["La", "6c", 0, 0, 0.293], ["Zn", "3a", 0, 0, 0], ["W", "6c", 0, 0, 0.4184], ["O", "18f", 0.0084, 0.4662, 0.1175], ["O", "18f", 0.0282, 0.4478, 0.295]], "relaxed_in": "r²SCAN", "starting_structure": "a calculated one from the Open Quantum Materials Database"}, "values": {"band_gap_eV": 4.75, "gap_type": "direct", "valence_top_at": "zone-boundary point k = (0.5, 0, 0.5)", "conduction_bottom_at": "zone-boundary point k = (0.5, 0, 0.5)", "least_direct_gap_eV": 4.75, "band_gap_with_spin_orbit_eV": 4.7, "least_direct_gap_with_spin_orbit_eV": 4.7}, "measured": ["Measured: band gap 3.75 eV (powder, diffuse reflectance)."], "ground_state": {"method": "r²SCAN", "program": "dft", "energy_above_hull_meV_per_atom": 4, "band_gap_eV": 3.65, "band_gap_with_spin_orbit_eV": 3.59, "magnetic_order": "none"}, "notes_on_the_results": {"notes": ["The conduction bands are as low at a point near k = (0, 0.52, 0.17), to within 0.01 eV."]}, "run_times": {"this_property": ["HSE06 single point with band energies, 2 runs (19 atoms): 32 s (16 k-points, bands at 2 k-points) and 52 s (25 k-points, bands at 4 k-points) on 16 vCPUs (AMD EPYC).", "HSE06+SOC single point with band energies (19 atoms, 16 k-points, bands at 2 k-points): 5.2 min on 16 vCPUs (AMD EPYC).", "Together these used 1.8 vCPU-hours."]}}